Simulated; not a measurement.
{"formula": "Ru2TiSn", "space_group": "P4/mmm", "property": "orbital make-up of the electronic states", "method": {"name": "r²SCAN, with Löwdin's projections of the states", "program": "our DFT code", "known_error": "In our tests on 61 crystals, our DFT code and VASP agreed within 0.05 eV on a centre and 1 point on a share nine times in ten, but another choice of orbitals often changes a share by 10 to 60% of itself, and typically moves a centre by 0.1 eV, or by 0.3 for an early metal's d and 0.7 for a metal's p."}, "notes": ["Our DFT code projects the states on free atoms' orbitals, made orthogonal by Löwdin's method, and our own script averages over energy, so counts and shares are approximate.", "A shell's centre is the mean energy of the middle 80% of its filled states, over all its element's atoms, and its marks are the means around their 10% and 90% points. Its count includes its share of the bonds, so a formally empty shell has one too.", "Energies are from the Fermi level, and states are counted down to −12 eV, or −17 for Ti 3d, Sn 5s and Sn 5p. A shell may have gaps between its marks, so its centre is a mean and needn't be a level. Weight in a distant band can pull a mark far out, and the centre too.", "Densities of states are of both spins, and are converged to about 5%, except beside narrow peaks and in dips. Those at the Fermi level are averaged over about 0.1 eV, so beside a steep edge they take in its tail.", "The rest of the states lies in shells that aren't named, such as most elements' outer s, or in no orbital, as between the atoms. Most metals' empty p shells aren't projected on, so their neighbours' counts and shares take in part of that weight.", "These states are calculated without spin–orbit coupling, which would split Sn 5p."], "structure": {"cell": {"a": 4.381, "c": 3.193}, "sites": [["Ru", "2e", 0, 0.5, 0.5], ["Ti", "1a", 0, 0, 0], ["Sn", "1c", 0.5, 0.5, 0]], "relaxed_in": "r²SCAN", "starting_structure": "a calculated one from the Open Quantum Materials Database"}, "values": {"filled_shells": {"Ru 4d": {"electrons_per_atom": 7.5, "centre_eV": -2.98, "lower_mark_eV": -5.1, "upper_mark_eV": -1.4}, "Ti 3d": {"electrons_per_atom": 2.7, "centre_eV": -2.96, "lower_mark_eV": -5.0, "upper_mark_eV": -1.1}, "Sn 5s": {"electrons_per_atom": 1.2, "centre_eV": -9.34, "lower_mark_eV": -10.7, "upper_mark_eV": -5.9}, "Sn 5p": {"electrons_per_atom": 2.7, "centre_eV": -4.66, "lower_mark_eV": -6.9, "upper_mark_eV": -2.2}}, "states_at_the_fermi_level_per_eV_per_atom": 0.022, "mean_states_per_eV_per_atom_in_ranges_from_the_fermi_level": {"−1.5 to 0 eV": 0.45, "−0.3 to 0 eV": 0.011, "0 to 0.3 eV": 0.18, "0 to 1.5 eV": 1.36}, "shares_at_the_fermi_level_percent": {"Ti 3d": 55, "Ru 4d": 25, "Sn 5p": 1, "the rest": 19}, "states_at_the_fermi_level_per_eV_per_atom_of_its_element": {"Ru 4d": 0.011, "Ti 3d": 0.048, "Sn 5s": 0.0, "Sn 5p": 0.001}}, "ground_state": {"method": "r²SCAN", "program": "our DFT code", "energy_above_hull_meV_per_atom": 88, "magnetic_order": "none"}, "notes_on_the_results": {"notes": ["Within 1.5 eV of the Fermi level the density of states, per eV and atom and averaged over about 0.1 eV, is highest (2.54) at +0.95 eV. It stays above half of that from +0.63 to +1.48 eV. Within 1.5 eV of the Fermi level it is lowest (0.010) at −0.15 eV.", "The remaining notes are on the crystal's structure and ground state.", "The crystal lies 88 meV per atom above another structure of this formula, one from the Materials Project in space group Fm-3m."]}, "run_times": {"this_property": ["Our DFT code, r²SCAN single point with density of states (4 atoms, 704 k-points, 4,725-point k-mesh for the density of states): 10 s on 4 vCPUs (AMD EPYC)."]}}